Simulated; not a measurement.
{"formula": "BaCuTaS4", "space_group": "P2_1/m", "property": "refractive index and optical absorption", "method": {"name": "r²SCAN+rVV10 by independent particles, moved to HSE06's gap, without excitons, local fields, phonons or spin–orbit coupling", "program": "dft", "known_error": "In our tests on 54 crystals with direct gaps over 1.2 eV, it missed the refractive index measured below the gap by 3% on average, while Abbe numbers were about a quarter too high, and absorption near the edge was often only half the measured."}, "notes": ["The onsets share the error of HSE06's gap. In our tests on nine compounds of Cu with an early transition metal, HSE06 was usually too wide, by 0.3 eV on average, and in two such oxides of Ag it was within 0.25.", "Coordinates of k are in the reciprocal axes of the conventional cell.", "The remaining notes are on the crystal's structure and ground state.", "r²SCAN+rVV10 puts Cu's and Ag's filled d levels too high, so such a compound's gap is typically 0.6 to 1.1 eV too narrow, and can close."], "structure": {"cell": {"a": 5.49, "b": 7.136, "c": 9.16, "beta": 107.48}, "sites": [["Ba", "2e", 0.1905, 0.25, 0.355], ["Cu", "2e", 0.6507, 0.25, 0.7896], ["Ta", "2e", 0.1531, 0.25, 0.7921], ["S", "2e", 0.0059, 0.25, 0.9964], ["S", "2e", 0.7979, 0.25, 0.5767], ["S", "4f", 0.3885, 0.5074, 0.7795]], "relaxed_in": "r²SCAN+rVV10", "starting_structure": "a calculated one from the Alexandria database"}, "values": {"refractive_index_at_long_wavelengths": 2.46, "electronic_permittivity": 6.06, "refractive_index_at_589_nm": 2.66, "refractive_index_at_589_nm_by_polarisation": {"at 34° from c": 2.57, "along b": 2.59, "at 17° from a": 2.82}, "birefringence_at_long_wavelengths": 0.209, "birefringence_at_589_nm": 0.257, "abbe_number": null, "onset_of_direct_absorption_at_1_per_μm_eV": 2.66, "onset_above_band_gap_eV": 0.55, "onset_of_direct_absorption_at_10_per_μm_eV": 3.18, "direct_absorption_at_589_nm_per_μm": 0, "efficiency_of_an_ideal_solar_cell_0.5_μm_thick_by_direct_absorption_percent": 7.5}, "ground_state": {"method": "r²SCAN+rVV10", "program": "dft", "energy_above_hull_meV_per_atom": 68, "magnetic_order": "none"}, "notes_on_the_results": {"notes": ["Every transition is moved up by 0.65 eV, which makes the least direct gap 2.49 eV, as in HSE06. The band gap in HSE06 is 2.12 eV, and without phonons nothing is absorbed between the two.", "The transition across r²SCAN+rVV10's least direct gap, at a point near k = (0.39, 0, 0.22), is weak: its Kane energy 2|p|²/m is 0.04 eV, as a mean over polarisations. The first transition at that point whose mean Kane energy is 1 eV or more lies 1.25 eV higher.", "Some polarisation reaches 1 per μm at 2.63 eV, and at 2.81 eV all of them do, a spread of 0.17 eV. The first polarisation lies along c and the last along b, 90° apart.", "Up to 9 eV, the mean ε₂, smoothed by 0.1 eV, has peaks of 6.7 at 4.2 eV and 6.8 at 6.4 eV.", "The mean index rises by 0.2198 from 656 to 486 nm, for an Abbe number of 7.6, which doesn't count, since the crystal absorbs at or near those wavelengths.", "Sunlight (AM1.5G) offers 12.2 mA/cm² above the band gap of 2.12 eV, of which a film 500 nm thick on a mirror, with no reflection at its front, absorbs 4.6 by direct transitions. With only the radiative loss of a perfect absorber with that gap, a film's efficiency would be 7.5%. With so indirect a gap a real film also absorbs with a phonon's help, as silicon does, and could be far more efficient."]}, "run_times": {"this_property": ["HSE06 single point with band energies (14 atoms, 54 k-points, bands at 8 k-points): 27 s on 16 vCPUs (AMD EPYC).", "r²SCAN+rVV10 single point with independent-particle optics (14 atoms, 54 k-points, 149 bands, k·p interpolation between the k-points): 78 s on 4 vCPUs (AMD EPYC).", "r²SCAN+rVV10 single point with independent-particle optics (14 atoms, 54 k-points, 1 k-point for the optics, 45 empty bands): 29 s on 4 vCPUs (AMD EPYC).", "Together these used 14 vCPU-minutes."]}}